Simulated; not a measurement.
{"formula": "NiB4O7", "space_group": "Cmcm", "property": "shifts of the vibrations at Γ with pressure", "method": {"name": "harmonic modes at Γ, from force constants by displacements in r²SCAN+U, in cells with 2% less and more volume, with the shape and atoms relaxed, in the same magnetic order", "program": "The DFT code, with our own scripts for the modes and their slopes", "known_error": "We haven't tested a magnet's slopes against measurement, but in 14 insulators without moments, half of 62 measured slopes, all under 10 cm⁻¹ per GPa, were met within 0.4."}, "notes": ["A Grüneisen parameter is −d ln ν/d ln V, and a slope is that times the frequency over the bulk modulus, both at zero pressure and 0 K.", "In our tests, two codes' Grüneisen parameters differed by up to 0.15 for lines above 170 cm⁻¹, and mostly by up to 0.4 for those from 90 to 150, and none under 90 was compared. For a line near 90 cm⁻¹ that pressure softens fast, they were −5.9 and −4.4.", "Polar modes are taken at their transverse frequencies.", "The magnetic order lowers the symmetry, and so splits some lines. Their means are given.", "The remaining notes are on the crystal's structure and ground state.", "In our tests on oxides of divalent Mn or Ni, the gap in r²SCAN with a U was mostly too narrow, by up to 1.8 eV.", "r²SCAN+U can choose the wrong magnetic order, or give one to a crystal that really has none."], "caution": "The crystal's structure or ground state is in some doubt; see the notes after the results.", "structure": {"cell": {"a": 10.855, "b": 6.361, "c": 5.181}, "sites": [["Ni", "4c", 0, 0.2431, 0.25], ["B", "8e", 0.2017, 0, 0], ["B", "8g", 0.1159, 0.6847, 0.25], ["O", "4c", 0, 0.5675, 0.25], ["O", "8g", 0.2221, 0.5227, 0.25], ["O", "16h", 0.1266, 0.1859, 0.5229]], "relaxed_in": "r²SCAN+U (U = 2.4 eV on Ni)", "starting_structure": "a calculated one from the Materials Project"}, "values": {"highest_mode_slope_cm-1_per_GPa": 3.8, "highest_mode_gruneisen_parameter": 0.74, "least_gruneisen_parameter_of_modes_from_50_cm-1": -0.9, "modes": [{"frequency_cm-1": 160, "symmetry": "B1g", "allowed_in": "Raman", "gruneisen_parameter": -0.9, "slope_cm-1_per_GPa": -0.6, "kinetic_energy_and_motion": "O 48%, Ni 45%"}, {"frequency_cm-1": 180, "symmetry": "Ag", "allowed_in": "Raman", "gruneisen_parameter": 1.87, "slope_cm-1_per_GPa": 1.4, "kinetic_energy_and_motion": "Ni 98%"}, {"frequency_cm-1": 201, "symmetry": "B3g", "allowed_in": "Raman", "gruneisen_parameter": 0.86, "slope_cm-1_per_GPa": 0.7, "kinetic_energy_and_motion": "Ni 77%, O 18%"}, {"frequency_cm-1": 205, "symmetry": "B2g", "allowed_in": "Raman", "gruneisen_parameter": 0.21, "slope_cm-1_per_GPa": 0.2, "kinetic_energy_and_motion": "O 87%"}, {"frequency_cm-1": 210, "symmetry": "B2u", "allowed_in": "infrared", "gruneisen_parameter": 1.92, "slope_cm-1_per_GPa": 1.7, "kinetic_energy_and_motion": "Ni 71%, O 22%"}, {"frequency_cm-1": 282, "symmetry": "B1u", "allowed_in": "infrared", "gruneisen_parameter": 1.17, "slope_cm-1_per_GPa": 1.4, "kinetic_energy_and_motion": "Ni 59%, O 36%"}, {"frequency_cm-1": 287, "symmetry": "B1g", "allowed_in": "Raman", "gruneisen_parameter": 1.26, "slope_cm-1_per_GPa": 1.6, "kinetic_energy_and_motion": "O 49%, Ni 47%"}, {"frequency_cm-1": 289, "symmetry": "B3u", "allowed_in": "infrared", "gruneisen_parameter": 1.98, "slope_cm-1_per_GPa": 2.5, "kinetic_energy_and_motion": "Ni 68%, O 25%"}, {"frequency_cm-1": 294, "symmetry": "B1u", "allowed_in": "infrared", "gruneisen_parameter": 0.49, "slope_cm-1_per_GPa": 0.6, "kinetic_energy_and_motion": "O 93%"}, {"frequency_cm-1": 312, "symmetry": "Au", "allowed_in": "neither Raman nor infrared", "gruneisen_parameter": -0.01, "slope_cm-1_per_GPa": 0.0, "kinetic_energy_and_motion": "O 92%"}, {"frequency_cm-1": 351, "symmetry": "Ag", "allowed_in": "Raman", "gruneisen_parameter": 1.18, "slope_cm-1_per_GPa": 1.8, "kinetic_energy_and_motion": "O 76%, B 24%"}, {"frequency_cm-1": 351, "symmetry": "B3g", "allowed_in": "Raman", "gruneisen_parameter": 0.51, "slope_cm-1_per_GPa": 0.8, "kinetic_energy_and_motion": "O 87%"}, {"frequency_cm-1": 374, "symmetry": "B1g", "allowed_in": "Raman", "gruneisen_parameter": 0.93, "slope_cm-1_per_GPa": 1.5, "kinetic_energy_and_motion": "O 61%, B 34%"}, {"frequency_cm-1": 377, "symmetry": "B1u", "allowed_in": "infrared", "gruneisen_parameter": 0.89, "slope_cm-1_per_GPa": 1.4, "kinetic_energy_and_motion": "O 80%"}, {"frequency_cm-1": 410, "symmetry": "B2u", "allowed_in": "infrared", "gruneisen_parameter": 0.85, "slope_cm-1_per_GPa": 1.5, "kinetic_energy_and_motion": "O 93%"}, {"frequency_cm-1": 428, "symmetry": "B2g", "allowed_in": "Raman", "gruneisen_parameter": 1.49, "slope_cm-1_per_GPa": 2.8, "kinetic_energy_and_motion": "O 57%, B 43%"}, {"frequency_cm-1": 458, "symmetry": "B3u", "allowed_in": "infrared", "gruneisen_parameter": 0.72, "slope_cm-1_per_GPa": 1.4, "kinetic_energy_and_motion": "O 92%"}, {"frequency_cm-1": 462, "symmetry": "B3g", "allowed_in": "Raman", "gruneisen_parameter": 1.1, "slope_cm-1_per_GPa": 2.2, "kinetic_energy_and_motion": "O 88%"}, {"frequency_cm-1": 466, "symmetry": "Ag", "allowed_in": "Raman", "gruneisen_parameter": 0.85, "slope_cm-1_per_GPa": 1.7, "kinetic_energy_and_motion": "O 82%, B 18%"}, {"frequency_cm-1": 477, "symmetry": "B1g", "allowed_in": "Raman", "gruneisen_parameter": 0.91, "slope_cm-1_per_GPa": 1.9, "kinetic_energy_and_motion": "O 79%, B 21%"}, {"frequency_cm-1": 491, "symmetry": "B3g", "allowed_in": "Raman", "gruneisen_parameter": 1.5, "slope_cm-1_per_GPa": 3.2, "kinetic_energy_and_motion": "O 80%"}, {"frequency_cm-1": 500, "symmetry": "B2g", "allowed_in": "Raman", "gruneisen_parameter": 0.22, "slope_cm-1_per_GPa": 0.5, "kinetic_energy_and_motion": "O 72%, B 28%"}, {"frequency_cm-1": 509, "symmetry": "Au", "allowed_in": "neither Raman nor infrared", "gruneisen_parameter": 1.44, "slope_cm-1_per_GPa": 3.2, "kinetic_energy_and_motion": "O 88%"}, {"frequency_cm-1": 519, "symmetry": "B3u", "allowed_in": "infrared", "gruneisen_parameter": 0.46, "slope_cm-1_per_GPa": 1.0, "kinetic_energy_and_motion": "O 92%"}, {"frequency_cm-1": 546, "symmetry": "B2u", "allowed_in": "infrared", "gruneisen_parameter": 1.01, "slope_cm-1_per_GPa": 2.4, "kinetic_energy_and_motion": "O 92%"}, {"frequency_cm-1": 550, "symmetry": "Ag", "allowed_in": "Raman", "gruneisen_parameter": 0.55, "slope_cm-1_per_GPa": 1.3, "kinetic_energy_and_motion": "O 97%"}, {"frequency_cm-1": 555, "symmetry": "Au", "allowed_in": "neither Raman nor infrared", "gruneisen_parameter": 0.22, "slope_cm-1_per_GPa": 0.5, "kinetic_energy_and_motion": "O 64%, B 36%"}, {"frequency_cm-1": 558, "symmetry": "B2g", "allowed_in": "Raman", "gruneisen_parameter": 1.07, "slope_cm-1_per_GPa": 2.6, "kinetic_energy_and_motion": "O 76%, B 24%"}, {"frequency_cm-1": 579, "symmetry": "B1u", "allowed_in": "infrared", "gruneisen_parameter": 1.4, "slope_cm-1_per_GPa": 3.5, "kinetic_energy_and_motion": "O 62%, B 37%"}, {"frequency_cm-1": 584, "symmetry": "B1g", "allowed_in": "Raman", "gruneisen_parameter": 0.75, "slope_cm-1_per_GPa": 1.9, "kinetic_energy_and_motion": "B 54%, O 46%"}, {"frequency_cm-1": 636, "symmetry": "B1u", "allowed_in": "infrared", "gruneisen_parameter": 0.86, "slope_cm-1_per_GPa": 2.4, "kinetic_energy_and_motion": "O 53%, B 44%"}, {"frequency_cm-1": 638, "symmetry": "Ag", "allowed_in": "Raman", "gruneisen_parameter": 1.32, "slope_cm-1_per_GPa": 3.6, "kinetic_energy_and_motion": "O 86%"}, {"frequency_cm-1": 659, "symmetry": "B2u", "allowed_in": "infrared", "gruneisen_parameter": 1.17, "slope_cm-1_per_GPa": 3.3, "kinetic_energy_and_motion": "O 85%, B 15%"}, {"frequency_cm-1": 659, "symmetry": "B1g", "allowed_in": "Raman", "gruneisen_parameter": 2.06, "slope_cm-1_per_GPa": 5.8, "kinetic_energy_and_motion": "O 67%, B 32%; stretches B–O"}, {"frequency_cm-1": 662, "symmetry": "B3g", "allowed_in": "Raman", "gruneisen_parameter": 1.14, "slope_cm-1_per_GPa": 3.2, "kinetic_energy_and_motion": "B 66%, O 34%"}, {"frequency_cm-1": 681, "symmetry": "B3u", "allowed_in": "infrared", "gruneisen_parameter": 1.09, "slope_cm-1_per_GPa": 3.2, "kinetic_energy_and_motion": "O 58%, B 41%"}, {"frequency_cm-1": 704, "symmetry": "B2g", "allowed_in": "Raman", "gruneisen_parameter": 1.92, "slope_cm-1_per_GPa": 5.8, "kinetic_energy_and_motion": "O 51%, B 49%; stretches B–O"}, {"frequency_cm-1": 714, "symmetry": "B1u", "allowed_in": "infrared", "gruneisen_parameter": 1.47, "slope_cm-1_per_GPa": 4.5, "kinetic_energy_and_motion": "O 62%, B 38%; stretches B–O"}, {"frequency_cm-1": 722, "symmetry": "Au", "allowed_in": "neither Raman nor infrared", "gruneisen_parameter": 1.83, "slope_cm-1_per_GPa": 5.7, "kinetic_energy_and_motion": "O 59%, B 41%; stretches B–O"}, {"frequency_cm-1": 723, "symmetry": "B3u", "allowed_in": "infrared", "gruneisen_parameter": 0.66, "slope_cm-1_per_GPa": 2.0, "kinetic_energy_and_motion": "B 50%, O 50%"}, {"frequency_cm-1": 728, "symmetry": "Ag", "allowed_in": "Raman", "gruneisen_parameter": 0.99, "slope_cm-1_per_GPa": 3.1, "kinetic_energy_and_motion": "O 56%, B 44%"}, {"frequency_cm-1": 733, "symmetry": "B2u", "allowed_in": "infrared", "gruneisen_parameter": 1.91, "slope_cm-1_per_GPa": 6.0, "kinetic_energy_and_motion": "B 84%, O 16%; stretches B–O"}, {"frequency_cm-1": 750, "symmetry": "B2u", "allowed_in": "infrared", "gruneisen_parameter": 1.04, "slope_cm-1_per_GPa": 3.3, "kinetic_energy_and_motion": "O 84%, B 16%"}, {"frequency_cm-1": 757, "symmetry": "B1g", "allowed_in": "Raman", "gruneisen_parameter": 1.37, "slope_cm-1_per_GPa": 4.4, "kinetic_energy_and_motion": "O 85%"}, {"frequency_cm-1": 778, "symmetry": "B3g", "allowed_in": "Raman", "gruneisen_parameter": 1.02, "slope_cm-1_per_GPa": 3.4, "kinetic_energy_and_motion": "O 98%"}, {"frequency_cm-1": 786, "symmetry": "B2u", "allowed_in": "infrared", "gruneisen_parameter": 0.76, "slope_cm-1_per_GPa": 2.6, "kinetic_energy_and_motion": "O 73%, B 27%"}, {"frequency_cm-1": 818, "symmetry": "Ag", "allowed_in": "Raman", "gruneisen_parameter": 1.58, "slope_cm-1_per_GPa": 5.5, "kinetic_energy_and_motion": "O 69%, B 31%; stretches B–O"}, {"frequency_cm-1": 838, "symmetry": "B3u", "allowed_in": "infrared", "gruneisen_parameter": 1.41, "slope_cm-1_per_GPa": 5.1, "kinetic_energy_and_motion": "O 86%; stretches B–O"}, {"frequency_cm-1": 883, "symmetry": "B3u", "allowed_in": "infrared", "gruneisen_parameter": 1.08, "slope_cm-1_per_GPa": 4.1, "kinetic_energy_and_motion": "O 54%, B 46%; stretches B–O"}, {"frequency_cm-1": 896, "symmetry": "B1g", "allowed_in": "Raman", "gruneisen_parameter": 0.96, "slope_cm-1_per_GPa": 3.7, "kinetic_energy_and_motion": "O 69%, B 31%; stretches B–O"}, {"frequency_cm-1": 928, "symmetry": "Ag", "allowed_in": "Raman", "gruneisen_parameter": 0.88, "slope_cm-1_per_GPa": 3.5, "kinetic_energy_and_motion": "O 72%, B 28%"}, {"frequency_cm-1": 930, "symmetry": "B3g", "allowed_in": "Raman", "gruneisen_parameter": 0.91, "slope_cm-1_per_GPa": 3.6, "kinetic_energy_and_motion": "O 60%, B 40%; stretches B–O"}, {"frequency_cm-1": 965, "symmetry": "Au", "allowed_in": "neither Raman nor infrared", "gruneisen_parameter": 0.77, "slope_cm-1_per_GPa": 3.2, "kinetic_energy_and_motion": "O 68%, B 32%; stretches B–O"}, {"frequency_cm-1": 974, "symmetry": "B1g", "allowed_in": "Raman", "gruneisen_parameter": 1.01, "slope_cm-1_per_GPa": 4.2, "kinetic_energy_and_motion": "B 52%, O 48%; stretches B–O"}, {"frequency_cm-1": 994, "symmetry": "B2g", "allowed_in": "Raman", "gruneisen_parameter": 0.96, "slope_cm-1_per_GPa": 4.1, "kinetic_energy_and_motion": "B 53%, O 47%; stretches B–O"}, {"frequency_cm-1": 1004, "symmetry": "B1u", "allowed_in": "infrared", "gruneisen_parameter": 0.99, "slope_cm-1_per_GPa": 4.3, "kinetic_energy_and_motion": "B 54%, O 46%; stretches B–O"}, {"frequency_cm-1": 1031, "symmetry": "B1g", "allowed_in": "Raman", "gruneisen_parameter": 0.83, "slope_cm-1_per_GPa": 3.7, "kinetic_energy_and_motion": "B 83%, O 17%; stretches B–O"}, {"frequency_cm-1": 1040, "symmetry": "B1u", "allowed_in": "infrared", "gruneisen_parameter": 0.58, "slope_cm-1_per_GPa": 2.6, "kinetic_energy_and_motion": "B 84%, O 16%; stretches B–O"}, {"frequency_cm-1": 1059, "symmetry": "B3u", "allowed_in": "infrared", "gruneisen_parameter": 0.93, "slope_cm-1_per_GPa": 4.2, "kinetic_energy_and_motion": "B 57%, O 43%; stretches B–O"}, {"frequency_cm-1": 1074, "symmetry": "B2u", "allowed_in": "infrared", "gruneisen_parameter": 0.84, "slope_cm-1_per_GPa": 3.9, "kinetic_energy_and_motion": "B 81%, O 19%; stretches B–O"}, {"frequency_cm-1": 1084, "symmetry": "Ag", "allowed_in": "Raman", "gruneisen_parameter": 0.73, "slope_cm-1_per_GPa": 3.4, "kinetic_energy_and_motion": "B 80%, O 20%; stretches B–O"}, {"frequency_cm-1": 1096, "symmetry": "B2u", "allowed_in": "infrared", "gruneisen_parameter": 0.77, "slope_cm-1_per_GPa": 3.6, "kinetic_energy_and_motion": "B 79%, O 21%; stretches B–O"}, {"frequency_cm-1": 1107, "symmetry": "B2g", "allowed_in": "Raman", "gruneisen_parameter": 0.57, "slope_cm-1_per_GPa": 2.7, "kinetic_energy_and_motion": "B 89%; stretches B–O"}, {"frequency_cm-1": 1113, "symmetry": "Au", "allowed_in": "neither Raman nor infrared", "gruneisen_parameter": 0.65, "slope_cm-1_per_GPa": 3.1, "kinetic_energy_and_motion": "B 71%, O 29%; stretches B–O"}, {"frequency_cm-1": 1131, "symmetry": "B2u", "allowed_in": "infrared", "gruneisen_parameter": 0.7, "slope_cm-1_per_GPa": 3.4, "kinetic_energy_and_motion": "B 58%, O 42%; stretches B–O"}, {"frequency_cm-1": 1136, "symmetry": "B3g", "allowed_in": "Raman", "gruneisen_parameter": 0.62, "slope_cm-1_per_GPa": 3.0, "kinetic_energy_and_motion": "B 64%, O 36%; stretches B–O"}, {"frequency_cm-1": 1151, "symmetry": "B1g", "allowed_in": "Raman", "gruneisen_parameter": 0.71, "slope_cm-1_per_GPa": 3.5, "kinetic_energy_and_motion": "B 69%, O 31%; stretches B–O"}, {"frequency_cm-1": 1182, "symmetry": "B3u", "allowed_in": "infrared", "gruneisen_parameter": 0.75, "slope_cm-1_per_GPa": 3.8, "kinetic_energy_and_motion": "B 52%, O 48%; stretches B–O"}, {"frequency_cm-1": 1182, "symmetry": "Ag", "allowed_in": "Raman", "gruneisen_parameter": 0.74, "slope_cm-1_per_GPa": 3.8, "kinetic_energy_and_motion": "B 60%, O 40%; stretches B–O"}], "bulk_modulus_GPa": 233, "percent_change_of_axes_for_1_percent_of_volume": {"a": 0.24, "b": 0.46, "c": 0.3}}, "ground_state": {"method": "r²SCAN+U", "program": "dft", "energy_above_hull_meV_per_atom": 5, "magnetic_order": "antiferromagnetic"}, "notes_on_the_results": {"notes": ["A separate calculation of its harmonic spectrum, by frozen waves, found no imaginary mode at its own wavevectors.", "The remaining notes are on the crystal's structure and ground state.", "The crystal lies 5 meV per atom above another structure of this formula, one from OQMD in space group P6_522."]}, "run_times": {"this_property": ["r²SCAN+U relaxation in a fixed cell, 9 runs (48 atoms, 108 k-points, spin-polarised): from 59 s (2 steps) to 1.9 min (5 steps) on 16 vCPUs (AMD EPYC), summing to 13 min.", "r²SCAN+U finite-difference Γ-point phonons with their ground state, 3 runs (48 atoms, 32 k-points, spin-polarised): 27 to 28 min each on 16 vCPUs (AMD EPYC), summing to 83 min.", "Together these used 26 vCPU-hours."]}}